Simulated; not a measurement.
{"property": "binding energies and charge levels of a defect pair", "host": "rock-salt MgO", "formula": "MgO", "space_group": "Fm-3m", "defect": "N on a site of O next to Ti on a site of Mg", "symbol": "N_O–Ti_Mg", "method": "The defects' values and the gaps are calculated by DFT, and not measured. The main ones are the hybrid HSE06's, with PBE0's and r²SCAN's beside them where those were obtained. The program is the DFT code, a plane-wave PAW code, at 420 eV, with one mean-value k-point in each supercell. In every functional the cell is held at r²SCAN's lattice, and the host's sites and the distances between them are r²SCAN's. At each charge r²SCAN relaxed many starts in the small cell (sites, bonds made or broken, spins and random moves), and the best of those in the main cell. HSE06 then relaxed the best few at the charges that might be stable, with further starts where a carrier might settle on one atom. PBE0, whose gap is wider, relaxed HSE06's lowest states again. Charged cells have Kumagai and Oba's correction (Phys. Rev. B 89, 195205), by our own code, with the static permittivity. Band edges are the perfect crystal's in the same functional, a hybrid's from a coarse mesh plus r²SCAN's change to a fine one, and they aren't shifted to the measured gap. As a check of the size, r²SCAN's lowest structures were relaxed again in the large cell. There is no spin–orbit coupling, dispersion term or vibrational energy. Each run's spin is collinear and fixed. Open shells with no net spin were tried only on dangling bonds in a covalent crystal, or where some moments had turned over by themselves. Holes on separate anions were mostly tried only with parallel spins, so their net spin is undecided.", "known_error": "Against 60 measured levels of pairs, most of them in Si and none a deep one in an oxide, this method's HSE06 missed by 0.09 eV on average and by at most 0.42, so close levels or spins may be in the wrong order, and 14 of the 60 came out metastable or at or beyond a band's edge. Against 18 measured binding energies HSE06 missed by 0.21 eV on average and by at most 0.74, nearly always binding too strongly. Other functionals' values weren't checked against measurements. Levels in wide-gap oxides and nitrides are probably less sure, since they move with the share of exact exchange. The large cell moved about 95% of r²SCAN's levels and bindings by 0.09 eV or less, though it tends to move a layered host's further. Searching 61 defects again, with three times the random moves, found a lower state in HSE06 for 5 of them, by 0.2 to 0.5 eV, and at 7 of 183 stable charges.", "definitions": "The two parts are nearest neighbours of their kinds of site, and an interstitial lies beside its partner or on an atom beside it. A binding energy is the separate parts' energy less the pair's, so it's positive where they attract. At a fixed charge the parts share it in the cheapest way that their counted states allow, which may leave a hole (h⁺) or an electron (e⁻) to the crystal. At a given Fermi level each has its own stable charge, and electrons come and go at that level. A neutral defect is the lowest of its neutral state and its charged ones with their carriers given to the crystal, at the band's edge or self-trapped. Each charge has the lowest sites, shape and spin that were found for it, so a level may join states on unlike sites. Levels are thermodynamic. Stable charges, structures and unlabelled values are HSE06's. A level at or just beyond an edge is of a localised state, and may lie inside the real gap, above all where HSE06's is too narrow. Another functional's values are for the same charges, from its own valence band, and may lie outside its own gap. They're left out where no such state was obtained in it, or its lowest isn't counted. A state isn't counted if a carrier has over 30% of its weight spread on the far half of the atoms, so shallow, hydrogen-like levels are missing, and such a donor or acceptor shows as charged across the gap. Nor is one in which the host breaks down at an extreme charge, by joining its anions with more holes than the parts bring or by further atoms leaving their sites, though most that have a milder charge's shape do count, as do most pairs with v_O at +2. Such states weren't searched in full. A state's energy is its cell's less the perfect cell's, with its electrons exchanged at the valence band's top and no reservoir for its atoms. Its nearest atoms are in Å from its middle. An atom's moment is the spin in its share of the cell, which can be a neighbour's dangling bond's. A small v is a vacancy.", "notes_with_values_in_HSE06_unless_they_name_another_method": ["Some of these results are doubtful; see the notes after them."], "band_gap_eV": {"HSE06": 6.54, "PBE0": 7.28, "r2SCAN": 5.68}, "binding_energies": {"at_fixed_charge": [{"reaction": "N_O(0) + Ti_Mg(+2) → N_O–Ti_Mg(+2)", "binding_eV": {"HSE06": 0.31, "PBE0": 0.31, "r2SCAN": 0.37, "r2SCAN_in_the_large_cell": 0.37}}, {"reaction": "N_O(-1) + Ti_Mg(+2) → N_O–Ti_Mg(+1)", "binding_eV": {"HSE06": 2.37, "PBE0": 2.38, "r2SCAN": 2.44, "r2SCAN_in_the_large_cell": 2.41}}, {"reaction": "N_O(-1) + Ti_Mg(+1) → N_O–Ti_Mg(0)", "binding_eV": {"HSE06": 1.38, "PBE0": 1.38, "r2SCAN": 1.47, "r2SCAN_in_the_large_cell": 1.46}}, {"reaction": "N_O(-1) + Ti_Mg(0) → N_O–Ti_Mg(-1)", "binding_eV": {"HSE06": 0.22, "PBE0": 0.22, "r2SCAN": 0.25, "r2SCAN_in_the_large_cell": 0.25}}], "by_fermi_level_in_HSE06": [{"fermi_level": "the valence band's top", "reaction": "N_O(+4) + Ti_Mg(+2) + 4 e⁻ → N_O–Ti_Mg(+2)", "binding_eV": {"HSE06": -1.55}}, {"fermi_level": "mid-gap", "reaction": "N_O(-1) + Ti_Mg(+1) → N_O–Ti_Mg(+1) + e⁻", "binding_eV": {"HSE06": 2.18}}, {"fermi_level": "the conduction band's bottom", "reaction": "N_O(-1) + Ti_Mg(0) → N_O–Ti_Mg(-1)", "binding_eV": {"HSE06": 0.22}}], "between_neutral_defects_in_HSE06": {"binding_eV": {"HSE06": 3.89}, "with_their_carriers_in_the_crystal": []}, "further_apart_in_r2SCAN": {"charge": 1, "about": "Some pairings beyond nearest neighbours, on the nearest pair's kinds of site, each relaxed once at its spin, with no search. A negative energy means that it's bound more strongly.", "pairings": [{"sites_apart_Å": 3.64, "energy_above_the_nearest_pair_eV": {"r2SCAN": 1.6}}, {"sites_apart_Å": 4.7, "energy_above_the_nearest_pair_eV": {"r2SCAN": 1.66}}, {"sites_apart_Å": 4.7, "energy_above_the_nearest_pair_eV": {"r2SCAN": 1.68}}]}}, "stable_charges_in_HSE06": [2, 1, 0, -1], "charge_transition_levels": [{"transition": "(+2/+1)", "above_valence_band_eV": {"HSE06": 0.39, "PBE0": 0.76, "r2SCAN": -0.3, "r2SCAN_in_the_large_cell": -0.28}, "below_conduction_band_in_HSE06_eV": 6.16}, {"transition": "(+1/0)", "above_valence_band_eV": {"HSE06": 4.07, "PBE0": 4.45, "r2SCAN": 3.56, "r2SCAN_in_the_large_cell": 3.56}, "below_conduction_band_in_HSE06_eV": 2.47}, {"transition": "(0/-1)", "above_valence_band_eV": {"HSE06": 6.12, "PBE0": 6.5, "r2SCAN": 5.44, "r2SCAN_in_the_large_cell": 5.43}, "below_conduction_band_in_HSE06_eV": 0.42}], "parts_alone": {"N_O": {"stable_charges_in_HSE06": [4, 3, 1, 0, -1], "charge_transition_levels": [{"transition": "(+4/+3)", "above_valence_band_eV": {"HSE06": 0.21, "PBE0": 0.58, "r2SCAN": -0.62, "r2SCAN_in_the_large_cell": -0.57}, "below_conduction_band_in_HSE06_eV": 6.33}, {"transition": "(+3/+1)", "above_valence_band_eV": {"HSE06": 0.29, "PBE0": 0.66, "r2SCAN": -0.79, "r2SCAN_in_the_large_cell": -0.75}, "below_conduction_band_in_HSE06_eV": 6.25}, {"transition": "(+1/0)", "above_valence_band_eV": {"HSE06": 1.07, "PBE0": 1.45, "r2SCAN": 0.42, "r2SCAN_in_the_large_cell": 0.43}, "below_conduction_band_in_HSE06_eV": 5.47}, {"transition": "(0/-1)", "above_valence_band_eV": {"HSE06": 2.45, "PBE0": 2.84, "r2SCAN": 1.77, "r2SCAN_in_the_large_cell": 1.76}, "below_conduction_band_in_HSE06_eV": 4.1}], "levels_of_metastable_charges_between": [{"transition": "(+3/+2)", "above_valence_band_eV": {"HSE06": 0.45, "PBE0": 0.82, "r2SCAN": -0.57, "r2SCAN_in_the_large_cell": -0.53}, "below_conduction_band_in_HSE06_eV": 6.09}, {"transition": "(+2/+1)", "above_valence_band_eV": {"HSE06": 0.12, "PBE0": 0.5, "r2SCAN": -1.01, "r2SCAN_in_the_large_cell": -0.98}, "below_conduction_band_in_HSE06_eV": 6.42}]}, "Ti_Mg": {"stable_charges_in_HSE06": [2, 1, 0], "charge_transition_levels": [{"transition": "(+2/+1)", "above_valence_band_eV": {"HSE06": 3.08, "PBE0": 3.45, "r2SCAN": 2.6, "r2SCAN_in_the_large_cell": 2.61}, "below_conduction_band_in_HSE06_eV": 3.46}, {"transition": "(+1/0)", "above_valence_band_eV": {"HSE06": 4.95, "PBE0": 5.34, "r2SCAN": 4.23, "r2SCAN_in_the_large_cell": 4.23}, "below_conduction_band_in_HSE06_eV": 1.59}]}}, "states": [{"method": "HSE06", "charge": 4, "stable_for_fermi_levels_eV": null, "net_spin_μB": 1, "structure": "One N lies 0.70 Å from a 6-fold site of O, with 1 O at 1.42 Å, 3 Mg at 2.00 to 2.42 Å and 1 Ti at 2.26 Å. One Ti lies on a 6-fold site of Mg, with 5 O at 1.85 to 1.97 Å and 1 N at 2.26 Å. Those two atoms are 2.26 Å apart. Of the host's other atoms, these have drawn apart: Mg–O from 2.10 to 2.95 Å and O–Mg from 2.10 to 2.94 Å. Its largest moments, in μB, are 0.66 on N and 0.18 on O.", "energy_eV": {"HSE06": -394.246}, "of_which_Kumagai_Oba_correction_eV": 3.037}, {"method": "HSE06", "charge": 3, "stable_for_fermi_levels_eV": null, "net_spin_μB": 2, "structure": "One N lies on a 6-fold site of O, with 1 Ti at 2.15 Å, 5 Mg at 2.25 to 2.27 Å and 6 O at 2.81 to 2.91 Å. One Ti lies on a 6-fold site of Mg, with 5 O at 1.89 to 1.96 Å and 1 N at 2.15 Å. Those two atoms are 2.16 Å apart. Its largest moments, in μB, are 1.48 on N.", "energy_eV": {"HSE06": -394.893}, "of_which_Kumagai_Oba_correction_eV": 1.81}, {"method": "HSE06", "charge": 2, "stable_for_fermi_levels_eV": [0.0, 0.39], "net_spin_μB": 1, "structure": "One N lies on a 6-fold site of O, with 1 Ti at 2.00 Å, 5 Mg at 2.18 to 2.25 Å and 4 O at 2.81 to 2.82 Å. One Ti lies on a 6-fold site of Mg, with 5 O at 1.98 to 2.01 Å and 1 N at 2.00 Å. Those two atoms are 2.00 Å apart. Its largest moments, in μB, are 0.75 on N.", "energy_eV": {"HSE06": -395.002}, "of_which_Kumagai_Oba_correction_eV": 0.857, "nearest_atoms": ["N 1.00 0.00 0.00", "Ti -1.00 0.00 0.00", "O -1.00 -1.98 0.00", "O -1.00 1.98 0.00", "O -1.00 0.00 -1.98", "O -1.00 0.00 1.98", "O -3.01 0.00 0.00", "Mg 1.16 -0.04 2.18", "Mg 1.16 0.04 -2.18", "Mg 1.16 2.18 -0.04", "Mg 1.16 -2.18 0.04", "Mg 3.25 0.00 0.00", "O 1.10 2.06 2.06", "O 1.10 -2.06 -2.06"]}, {"method": "HSE06", "charge": 1, "stable_for_fermi_levels_eV": [0.39, 4.07], "net_spin_μB": 0, "structure": "One N lies on a 6-fold site of O, with 1 Ti at 1.80 Å and 5 Mg at 2.15 to 2.24 Å. One Ti lies on a 6-fold site of Mg, with 1 N at 1.80 Å and 5 O at 2.03 to 2.25 Å. Those two atoms are 1.80 Å apart.", "energy_eV": {"HSE06": -394.616}, "of_which_Kumagai_Oba_correction_eV": 0.25, "nearest_atoms": ["N 0.90 0.00 0.00", "Ti -0.90 0.00 0.00", "O -1.09 -2.02 0.00", "O -1.08 0.00 -2.02", "O -1.09 0.00 2.02", "O -1.09 2.02 0.00", "Mg 1.07 -2.14 0.00", "Mg 1.06 0.00 2.15", "Mg 1.07 0.00 -2.14", "Mg 1.06 2.15 0.00", "Mg 3.14 0.00 0.00", "O -3.15 0.00 0.00"]}, {"method": "HSE06", "charge": 0, "stable_for_fermi_levels_eV": [4.07, 6.12], "net_spin_μB": 1, "structure": "One Ti lies on a 6-fold site of Mg, with 1 N at 1.89 Å and 5 O at 2.13 to 2.20 Å. One N lies on a 6-fold site of O, with 1 Ti at 1.89 Å and 5 Mg at 2.12 to 2.16 Å. Those two atoms are 1.89 Å apart. Its largest moments, in μB, are 0.89 on Ti.", "energy_eV": {"HSE06": -390.545}, "of_which_Kumagai_Oba_correction_eV": 0, "nearest_atoms": ["Ti 0.00 0.95 0.00", "N 0.00 -0.95 0.00", "Mg 0.00 -1.05 -2.11", "Mg 2.12 -1.05 0.00", "Mg -2.12 -1.05 0.00", "Mg 0.00 -1.05 2.12", "O -2.13 1.10 0.00", "O 0.00 1.10 2.13", "O 0.00 1.10 -2.13", "O 2.13 1.10 0.00", "Mg 0.00 -3.10 0.00", "O 0.00 3.14 0.00"]}, {"method": "HSE06", "charge": -1, "stable_for_fermi_levels_eV": [6.12, 6.54], "net_spin_μB": 2, "structure": "One Ti lies on a 6-fold site of Mg, with 1 N at 2.08 Å and 5 O at 2.19 to 2.20 Å. One N lies on a 6-fold site of O, with 5 Mg at 2.05 to 2.07 Å and 1 Ti at 2.08 Å. Those two atoms are 2.08 Å apart. Its largest moments, in μB, are 1.64 on Ti.", "energy_eV": {"HSE06": -384.427}, "of_which_Kumagai_Oba_correction_eV": 0.117, "nearest_atoms": ["Ti 0.00 1.04 0.00", "N 0.00 -1.04 0.00", "Mg 0.00 -3.09 0.00", "Mg 0.00 -1.03 -2.07", "Mg 0.00 -1.03 2.07", "Mg 2.07 -1.03 0.00", "Mg -2.07 -1.03 0.00", "O -2.19 1.11 0.01", "O 2.19 1.11 -0.01", "O -0.01 1.10 2.20", "O 0.01 1.10 -2.20", "O 0.00 3.24 0.00"], "next_state_found": {"method": "HSE06", "higher_by_eV": {"HSE06": 0.9}, "net_spin_μB": 0, "structure": "One Ti lies on a 6-fold site of Mg, with 1 N at 1.99 Å and 5 O at 2.17 to 2.23 Å. One N lies on a 6-fold site of O, with 1 Ti at 1.99 Å and 5 Mg at 2.09 Å. Those two atoms are 1.99 Å apart."}}], "search": {"charges_tried": [-3, -2, -1, 0, 1, 2, 3, 4, 5], "r2SCAN_relaxations_in_the_small_cell": 351, "r2SCAN_relaxations_in_the_main_cell": 35, "HSE06_relaxations": 10}, "host_crystal": {"lattice": "relaxed in r²SCAN", "primitive_cell_Å": ["2.1022 -2.1022 0.0000", "-2.1022 0.0000 -2.1022", "2.1022 2.1022 0.0000"], "atoms_Å": ["Mg 0.0000 0.0000 0.0000", "O 2.1022 0.0000 0.0000"], "static_permittivity_in_r2SCAN_xx_yy_zz": [9.8, 9.8, 9.8], "supercells": {"small": {"atoms": 78, "nearest_image_Å": 9.9}, "main": {"atoms": 160, "nearest_image_Å": 12.6, "matrix": [[1, 4, 5], [-1, -2, 3], [3, -2, -1]], "k_point": [0.23, -0.23, -0.25]}, "large": {"atoms": 350, "nearest_image_Å": 16}}}, "notes_on_the_results": {"notes_with_values_in_HSE06_unless_they_name_another_method": ["N_O(+4) has a charge correction of 2.9 eV, so its energy is less sure."]}, "run_times": ["search of many r²SCAN relaxations, four at a time, in the small cell, 12 runs (78 atoms): 343 to 1,629 s each on 16 vCPUs (AMD EPYC).", "r²SCAN relaxation, in the main cell, 39 runs: 43 to 311 s each on 8 vCPUs (AMD EPYC, Intel Xeon).", "HSE06 band edges, in the primitive cell (2 atoms): 10 s on 32 vCPUs (AMD EPYC).", "r²SCAN band edges, in the primitive cell, 2 runs (2 atoms): 6 to 21 s each on 32 vCPUs (AMD EPYC).", "HSE06 relaxation, in the main cell, 11 runs: 5 to 24 s each on one H100.", "r²SCAN relaxation, in the large cell, 6 runs: 6 to 21 s each on one H100.", "PBE0 relaxation, in the main cell, 6 runs: 5 to 13 s each on one H100.", "PBE0 band edges, in the primitive cell (2 atoms): 7 s on 32 vCPUs (AMD EPYC)."]}